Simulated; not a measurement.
{"formula": "Bi2TeSeCl2", "space_group": "P3m1", "property": "orbital make-up of the electronic states", "method": {"name": "r²SCAN+rVV10, with Löwdin's projections of the states", "program": "our DFT code", "known_error": "In our tests on 61 crystals, our DFT code and VASP agreed within 0.05 eV on a centre and 1 point on a share nine times in ten, but another choice of orbitals often changes a share by 10 to 60% of itself, and typically moves a centre by 0.1 eV, or by 0.3 for an early metal's d and 0.7 for a metal's p."}, "notes": ["Our DFT code projects the states on free atoms' orbitals, made orthogonal by Löwdin's method, and our own script averages over energy, so counts and shares are approximate.", "A shell's centre is the mean energy of the middle 80% of its filled states, over all its element's atoms, and its marks are the means around their 10% and 90% points. Its count includes its share of the bonds, so a formally empty shell has one too.", "Energies are from the valence-band top, and states are counted down to −17 eV. A shell may have gaps between its marks, so its centre is a mean and needn't be a level. Weight in a distant band can pull a mark far out, and the centre too.", "The shares of the highest filled and the lowest empty state are means over any states that are degenerate with them. Those within 0.3 eV can differ, since a flatter band nearby can outweigh that state.", "The rest of the states lies in shells that aren't named, such as most elements' outer s, or in no orbital, as between the atoms.", "These states are calculated without spin–orbit coupling, which would split Bi 6p, Se 4p and Te 5p, and could mix or swap the make-up of the band edges.", "The remaining notes are on the crystal's structure and ground state.", "The ground state's two gaps alone don't show whether spin–orbit coupling has inverted the bands.", "Without spin–orbit coupling, the gap in r²SCAN+rVV10 of a compound of Pb, Bi or Po can be far wider than the real one, as it is in PbTe and Bi₂Te₃.", "With spin–orbit coupling a gap in r²SCAN+rVV10 is usually too narrow, unless the bands are inverted, so it needn't be nearer the real one than the gap without."], "structure": {"cell": {"a": 4.177, "c": 12.446}, "sites": [["Bi", "1a", 0, 0, 0], ["Bi", "1b", "1/3", "2/3", 0.4798], ["Te", "1a", 0, 0, 0.6232], ["Se", "1b", "1/3", "2/3", 0.1214], ["Cl", "1c", "2/3", "1/3", 0.3433], ["Cl", "1c", "2/3", "1/3", 0.8625]], "relaxed_in": "r²SCAN+rVV10", "starting_structure": "a calculated one from the Open Quantum Materials Database"}, "values": {"filled_shells": {"Bi 6s": {"electrons_per_atom": 2.0, "centre_eV": -10.01, "lower_mark_eV": -12.8, "upper_mark_eV": -3.6}, "Bi 6p": {"electrons_per_atom": 2.3, "centre_eV": null, "lower_mark_eV": null, "upper_mark_eV": -0.9}, "Te 5s": {"electrons_per_atom": 1.9, "centre_eV": -10.06, "lower_mark_eV": -12.0, "upper_mark_eV": -6.9}, "Te 5p": {"electrons_per_atom": 4.2, "centre_eV": -1.58, "lower_mark_eV": -4.6, "upper_mark_eV": -0.5}, "Se 4p": {"electrons_per_atom": 4.4, "centre_eV": -2.02, "lower_mark_eV": -4.8, "upper_mark_eV": -0.7}, "Cl 3p": {"electrons_per_atom": 5.5, "centre_eV": -2.82, "lower_mark_eV": -4.1, "upper_mark_eV": -1.1}}, "shares_within_0.3_eV_of_the_valence_band_top_percent": {"Te 5p": 50, "Bi 6p": 15, "Cl 3p": 14, "Se 4p": 9, "Bi 6s": 9, "Te 5s": 1, "the rest": 2}, "shares_within_0.3_eV_of_the_conduction_band_bottom_percent": {"Bi 6p": 74, "Se 4p": 5, "Cl 3p": 4, "Te 5p": 1, "Te 5s": 1, "the rest": 14}, "shares_of_the_highest_filled_state_percent": {"Te 5p": 40, "Se 4p": 26, "Cl 3p": 13, "Bi 6s": 10, "Bi 6p": 9, "Te 5s": 1, "the rest": 2}, "shares_of_the_lowest_empty_state_percent": {"Bi 6p": 79, "Cl 3p": 3, "Te 5s": 1, "Te 5p": 1, "Se 4p": 1, "the rest": 15}}, "ground_state": {"method": "r²SCAN+rVV10", "program": "our DFT code", "energy_above_hull_meV_per_atom": 17, "magnetic_order": "none"}, "notes_on_the_results": {"notes": ["Part of Bi 6p lies far down, among the s bands, which pull its lower mark down to −10.6 eV, and can pull its centre too, which comes out at −3.57 eV, so neither is given as a value."]}, "run_times": {"this_property": ["Our DFT code, r²SCAN+rVV10 single point with density of states (6 atoms, 147 k-points, 1,125-point k-mesh for the density of states): 21 s on 16 vCPUs (Intel Xeon)."]}}